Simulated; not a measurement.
{"formula": "KNa2MnBr6", "space_group": "P1", "property": "band gap", "method": {"name": "HSE06, without phonons or spin–orbit coupling", "program": "dft", "known_error": "We have no test on such magnets, and in our tests on 44 magnetic insulators of 3d metals HSE06 missed the measured gap by 0.7 eV on average."}, "notes": ["The least direct gap is taken within one spin.", "HSE06's band edges were sought on its k-mesh, at points where the ground state's bands lie at or near their edges, and where its own levels pointed to a narrower gap. So a place that symmetry doesn't fix is usually taken from those bands, and is only rough.", "HSE06 can hold up moments and open a false gap in a compound that is really a metal, as many with one d electron or a mixed valence are.", "Coordinates of k are in the reciprocal axes of the conventional cell.", "The remaining notes are on the crystal's structure and ground state.", "r²SCAN+U+rVV10 can choose the wrong magnetic order, or give one to a crystal that really has none."], "caution": "The crystal's structure or ground state is in some doubt; see the notes after the results.", "values": {"band_gap_eV": 1.14, "gap_type": "indirect, but nearly direct", "valence_top_at": "near k = (0.17, 0.12, 0.43)", "conduction_bottom_at": "zone-boundary point k = (0.5, 0.5, 0)", "least_direct_gap_eV": 1.17, "least_direct_gap_at": "near k = (0.27, 0.36, 0.69)", "sizes_of_the_largest_moments_within_atomic_spheres_μB": {"Mn": 4.0}}, "structure": {"cell": {"a": 7.148, "b": 7.139, "c": 7.626, "alpha": 65.97, "beta": 62.82, "gamma": 63.63}, "sites": [["K", "1a", 0, 0, 0], ["Na", "1a", 0.2809, 0.2874, 0.132], ["Na", "1a", 0.8202, 0.8195, 0.5735], ["Mn", "1a", 0.4816, 0.487, 0.5521], ["Br", "1a", 0.1049, 0.4436, 0.7813], ["Br", "1a", 0.2512, 0.8574, 0.3208], ["Br", "1a", 0.4393, 0.6708, 0.7919], ["Br", "1a", 0.5561, 0.2574, 0.3369], ["Br", "1a", 0.6576, 0.1127, 0.8037], ["Br", "1a", 0.8408, 0.5703, 0.3287]], "relaxed_in": "r²SCAN+U+rVV10 (U = 1.7 eV on Mn)", "starting_structure": "a calculated one from the Alexandria database"}, "ground_state": {"method": "r²SCAN+U+rVV10", "program": "dft", "energy_above_hull_meV_per_atom": 95, "band_gap_eV": 0.36, "magnetic_order": "ferromagnetic", "kind_of_order_is_decided_in_this_method": false}, "notes_on_the_results": {"notes": ["Both edges belong to the majority spin.", "The remaining notes are on the crystal's structure and ground state.", "The magnetic order is undecided, since the lowest states are too close to rank with confidence."]}, "run_times": {"this_property": ["HSE06 single point with band energies (10 atoms, 3×3×3 k-mesh, bands at 12 k-points, spin-polarised): 60 s on 16 vCPUs (Intel Xeon)."]}}